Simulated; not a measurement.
{"formula": "Bi6HfO8(PO4)2", "space_group": "C2", "property": "point defect", "of": {"defect": "O vacancy", "site": ["O", "2b", 0, 0.7638, 0.5]}, "method": {"name": "r²SCAN supercell at one k-point, searched from several starting structures in PBEsol, corrected for its size, and set against HSE06's band edges", "program": "VASP 6.6.1, with our DFT code for the band edges and the permittivity, and pydefect 0.10.1 for the correction", "known_error": "Seven anion vacancies' levels were 0.6 eV from measured ones on average; formation energies were 0.5 eV off for Schottky and Frenkel pairs, nearly all in halides, and a like calculation of neutral oxygen vacancies was 0.8 eV off."}, "notes": ["In such a compound of Bi, HSE06's gap may be too wide as well as too narrow, and the levels' depths err with it. The edges' error also passes into the formation energies of charged states, and of those with a shallow or localised carrier.", "The remaining notes are on the crystal's structure and ground state.", "With spin–orbit coupling a gap in r²SCAN is usually too narrow, so it needn't be nearer the real one than the gap without."], "caution": "Some of these results are doubtful; see the notes after them.", "structure": {"cell": {"a": 15.581, "b": 5.458, "c": 11.429, "beta": 132.78}, "sites": [["Bi", "4c", 0.0089, 0, 0.3503], ["Bi", "4c", 0.1654, 0.4974, 0.6786], ["Bi", "4c", 0.1799, 0.5556, 0.0174], ["Hf", "2a", 0, 0.9827, 0], ["P", "4c", 0.1326, 0.4794, 0.2774], ["O", "2b", 0, 0.2493, 0.5], ["O", "2b", 0, 0.7638, 0.5], ["O", "4c", 0.0507, 0.6972, 0.166], ["O", "4c", 0.0683, 0.2427, 0.172], ["O", "4c", 0.1383, 0.4644, 0.4144], ["O", "4c", 0.1465, 0.7367, 0.8189], ["O", "4c", 0.1474, 0.2304, 0.8142], ["O", "4c", 0.1529, 0.9294, 0.058], ["O", "4c", 0.2486, 0.5017, 0.318]], "relaxed_in": "r²SCAN", "starting_structure": "a guess, made by putting other elements into another crystal's structure, and relaxing or resizing it with learned potentials"}, "values": {"host_band_gap_eV": 4.11, "stable_charges": [2, 0], "further_charges_may_be_stable": true, "transition_levels": [{"charges": "+2/0", "above_valence_band_eV": 2.76, "below_conduction_band_eV": 1.36}], "formation_energy_with_fermi_level_at_valence_band_top_eV": {"+2": -3.76, "+1": -0.74, "0": 1.75}, "formation_energy_with_fermi_level_in_mid_gap_eV": 0.35, "growth_for_these_energies": {"favours_the_defect": "most", "chemical_potentials_from_elements_at_0_K_eV": {"O": -2.25}, "in_equilibrium_with": ["elemental Bi", "solid HfO₂ from the Materials Project", "solid BiPO₄ from the Materials Project"]}, "opposite_growth": {"chemical_potentials_from_elements_at_0_K_eV": {"O": -1.1}, "in_equilibrium_with": ["O₂ gas at 1000 K and 1 bar"], "adds_to_formation_energy_eV": 1.15}, "capture_of_a_carrier": {"charge_before": 0, "captures": "hole", "zero_phonon_line_eV": 2.49, "relaxation_energy_eV": 0.99, "mean_phonon_energy_meV": 38, "huang_rhys_factor": null, "classical_barrier_to_nonradiative_capture_eV": 0.57, "emission_peak_if_radiative_eV": 1.5, "emission_width_at_300_K_eV": 0.58}}, "ground_state": {"method": "r²SCAN", "program": "our DFT code", "energy_above_hull_meV_per_atom": 0, "magnetic_order": "none"}, "notes_on_the_results": {"notes": ["Charges from +2 to 0 were calculated, in a supercell of 75 atoms whose images lie 11.3 Å apart. There, at one mean-value k-point, away from Γ, VASP relaxed eight defect structures with PBEsol, and then, with r²SCAN, the best at each charge that the defect held. A relaxation stops, often at its first step in the second functional, once it is predicted to gain under 4 meV more in the first or 8 meV in the second, and that gain is counted. One that runs out of steps may have up to 50 meV left. The size correction (after Kumagai and Oba) uses a static permittivity of 19 to 47 by axis. Of three sites it is on the one that is lowest at a charge of +2, by 0.80 and 2.51 eV in PBEsol. Its other charges were started only there, and on another site its levels may differ. Of the nine sites that O has, only three were calculated.", "Aligned by the mean electrostatic potential, HSE06's valence-band top lies 0.53 eV below r²SCAN's, and its conduction-band bottom 0.22 eV above r²SCAN's, whose gap is 3.36 eV with the supercell's settings. These values leave out spin–orbit coupling, which narrows the ground state's gap by 0.35 eV. Unless it is said below, a deep level stays put while those edges move, so its depth changes by that edge's shift.", "The level (+2/0) takes more than one electron at once (negative U), and there the charge +1 lies 0.27 eV higher.", "At a charge of +2, its 4 nearest Bi (at first 2.22 to 2.40 Å away) move by 0.1 to 0.3 Å outwards, and its 3 nearest O (at first 2.65 to 2.69 Å away) move about 0.25 Å inwards. At a charge of 0, its 4 nearest Bi (at first 2.22 to 2.40 Å away) move by up to 0.1 Å outwards and 0.2 Å inwards, and its 3 nearest O (at first 2.65 to 2.69 Å away) move about 0.05 Å outwards.", "At a charge of 0 the defect can capture a hole from the valence-band top, which frees 2.49 eV. The atoms then move, by 7.7 amu^½ Å in mass-weighted distance, and give 0.99 eV to phonons, so the emission peaks at 1.50 eV. Of that relaxation, 0.35 eV is the correction for the cell's size, mostly for the ions' polarisation beyond it. The motion and its forces are only those within the cell. By the forces that set off that motion, the phonons' mean energy is 38 meV, and so the Huang–Rhys factor is 26. That makes the band 0.46 eV wide at half its height in the cold, and 0.58 eV at 300 K. The two states' parabolas cross 0.57 eV up, which is the classical barrier to capture without light. Any error in HSE06's gap passes into these energies. This capture is at the level (+1/0), 2.49 eV above the valence-band top and 1.63 eV below the conduction-band bottom. That isn't among the levels above, since the state at a charge of +1 misses being stable by 0.27 eV where it comes nearest. In that state, with one unpaired electron and 57% of the atoms' spin on four Bi, its 4 nearest Bi (at first 2.22 to 2.40 Å away) move about 0.05 Å outwards, and its 3 nearest O (at first 2.65 to 2.69 Å away) move about 0.05 Å inwards. Stiff modes rule the phonons' mean energy, and far softer ones the atoms' motion, so that Huang–Rhys factor can't be trusted. The hole is taken from its band's edge, though by this method it first traps itself in this crystal, by 0.53 eV, which would lower the zero-phonon line by as much. In our tests in GaN, this method's emission peaks were 0.15 to 0.9 eV too low.", "No run was made at a negative charge, since the search stops where PBEsol shows no level of the defect's own for more electrons, so such a state isn't ruled out.", "O₂ is taken as no richer than at 1000 K and 1 bar, and all else is at 0 K. With the Fermi level less than 1.88 eV above the valence-band top its energy is below zero, so it would form until it had pushed the Fermi level back.", "The remaining notes are on the crystal's structure and ground state.", "Without spin–orbit coupling, a wide gap in r²SCAN of an oxide of Bi is typically within about 10% of the measured edge of absorption."]}, "run_times": {"this_property": ["Our DFT code, r²SCAN single point (25 atoms, 24 k-points): 18 s on 4 vCPUs (AMD EPYC).", "Our DFT code, HSE06 single point with band energies (25 atoms, 24 k-points, bands at 1 k-point): 2.7 min on 16 vCPUs (AMD EPYC).", "Our DFT code, r²SCAN single point with band energies (25 atoms, 72 k-points, bands at 4 k-points): 15 s on 16 vCPUs (AMD EPYC).", "Our DFT code, r²SCAN DFPT Γ-point phonons, permittivity and Born charges with their ground state (25 atoms, 24 k-points, further k-points of its own for the field's response): 1.8 min on 16 vCPUs (AMD EPYC).", "Our DFT code, r²SCAN DFPT Γ-point phonons with their ground state (25 atoms, 120 k-points): 4.3 min on 16 vCPUs (AMD EPYC).", "pydefect, finite-size charge corrections, 10 runs: 2 to 3 s each on 4 vCPUs, summing to 23 s.", "Its runs, timed or not, include those on the perfect crystal, and any on an element, but not those behind its hull of competing phases."]}}